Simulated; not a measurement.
{"formula": "Co3Al2Si3O12", "space_group": "Ia-3d", "property": "the thermal expansion, the Grüneisen parameter, and the volume and bulk modulus when warm", "method": {"name": "quasi-harmonic phonons, starting from the crystal as relaxed in r²SCAN+U (U = 2.3 eV on Co)", "program": "The DFT code; the learned potential PET-OMat", "settings": {"functional": "r2SCAN+U", "axes": false}, "run_in": "r²SCAN+U", "by_quantity": ["bulk modulus: r²SCAN+U, Reuss's bound at 300 K", "Grüneisen parameter, linear thermal expansion: r²SCAN+U, quasi-harmonic to first order, at 300 K", "heat capacity: r²SCAN+U, quasi-harmonic to first order, at constant pressure, with the electrons' part, if any, at 300 K", "mean linear thermal expansion: r²SCAN+U, quasi-harmonic to first order"], "in_general": "Phonons at a few wavevectors are calculated with the crystal pulled and pushed, after relaxing it in the chosen functional. Grüneisen's relation gives the expansion, at the volume of 0 K. Further anharmonicity and magnetic disorder are left out. For 50 simple crystals at 300 K, PBEsol and r²SCAN were typically 5–10% off measurement, and one time in ten a quarter off (Adachi, 2009; Corruccini and Gniewek, 1961; others). The DFT code gives the forces and stresses. Our own scripts take the compliance and the phonons by finite differences, and sum over the modes. Learned potentials, on structures that they relaxed, usually guide the choice of wavevectors and swelling.", "caveats": ["Learned potentials only chose its wavevectors and screened its stability.", "Here the full approximation takes each frequency as a straight line in the strain. In our test on seven cubic crystals, a fifth to a third of its rise over the first-order value came from that simplification.", "This first-order formula was chosen here over the full quasi-harmonic one because it matched measured expansions better, and this crystal may have been among those compared."]}, "structure": {"cell": {"a": 11.456}, "sites": [["Co", "24c", 0.125, 0, 0.25], ["Al", "16a", 0, 0, 0], ["Si", "24d", 0.375, 0, 0.25], ["O", "96h", 0.0339, 0.0514, 0.6528]], "relaxed_in": "r²SCAN+U (U = 2.3 eV on Co)", "starting_structure": "a measured one from the Crystallography Open Database"}, "values": {"mean_linear_thermal_expansion_at_300_K_by_r²SCAN+U_in_10⁻⁶/K": 11.0, "mean_linear_thermal_expansion_from_300_to_1000_K_by_r²SCAN+U_in_10⁻⁶/K": 12.6, "mean_Grüneisen_parameter_at_300_K_by_r²SCAN+U": 2.05, "thermal_pressure_coefficient_at_300_K_by_r²SCAN+U_in_MPa/K": 6.03, "Reuss_bulk_modulus_at_300_K_by_r²SCAN+U_in_GPa": "177.4 (and 187.9 at 0 K without vibrations)", "heat_capacity_at_constant_pressure_at_300_K_by_r²SCAN+U_in_J/(K·mol_of_atoms)": 17.1, "volume_at_300_K_with_vibrations_by_r²SCAN+U_in_Å³_per_atom": "9.54 (and 9.40 without them)", "mean_linear_thermal_expansion_at_300_K_in_the_full_quasi-harmonic_approximation_by_r²SCAN+U_in_10⁻⁶/K": 12.4, "share_of_the_positive_part_of_the_expansion_at_300_K_that_modes_with_a_negative_Grüneisen_parameter_cancel_by_r²SCAN+U_in_%": 0}, "notes_on_the_results": {"notes": ["Thermal expansion, quasi-harmonic to first order, in the DFT code with r²SCAN+U. The phonons are frozen waves at one special wavevector, in a supercell of 160 atoms, with the crystal pulled and pushed by up to 0.8%. The wavevectors were chosen by the learned potential PET-OMat, which gives 13.2 × 10⁻⁶/K for the mean coefficient, on a structure that the potential relaxed and DFT didn't. In our tests on smaller cells such a set typically missed a denser one's mean coefficient by 1%, and one time in ten by 4%.", "At 300 K the mean linear coefficient is 11.0 × 10⁻⁶/K. The mean coefficient is 6.6 at 100 K, 9.5 at 200 K, 11.9 at 400 K, 12.4 at 500 K, 12.9 at 700 K, 13.3 at 1000 K and 13.4 at 1300 K, and averages 12.6 from 300 to 1000 K. The modes and the stiffness are kept as at 0 K, so a real crystal's coefficient usually rises further when hot.", "At 300 K the coefficient is the mean Grüneisen parameter, 2.05, times the heat capacity, 2.94 J/(K cm³), over three times the bulk modulus, 181.9 GPa by Reuss's bound, all at the volume that zero-point motion gives at 0 K. The first two multiply to the thermal pressure coefficient, by which the pressure rises at fixed volume: 6.03 MPa/K. The full quasi-harmonic approximation, which lets the crystal soften as it swells, gives 12.4 × 10⁻⁶/K, and in insulators tends to overshoot. Here the full approximation takes each frequency as a straight line in the strain. In our test on seven cubic crystals, a fifth to a third of its rise over the first-order value came from that simplification.", "The lowest third of the modes, at 186 cm⁻¹ on average and with 44% of their kinetic energy on Co, have a Grüneisen parameter of 3.31, and add 8.2 × 10⁻⁶/K to the mean coefficient. For the middle third (412 cm⁻¹, 71% on O) those are 1.04 and 2.0, and for the highest (784 cm⁻¹, 70% on O) 0.86 and 0.8. In our test, a finer set of wavevectors typically moved such a parameter by under 0.1, but by up to 0.4, and a frequency by up to 6%. No mode at these wavevectors has a negative Grüneisen parameter.", "Zero-point motion changes the static crystal's volume by +0.88%, and warming to 300 K by a further +0.66%, which makes 9.54 Å³ per atom. That takes the bulk modulus from the static crystal's 187.9 GPa to 177.4. The heat capacity at 300 K is 16.8 J/(K·mol of atoms) at constant volume, and 17.1 at constant pressure.", "The calculated modes' frequencies follow, in cm⁻¹ at the volume of 0 K, with each one's Grüneisen parameter under an even pressure in brackets. At H: 4 × 74 (13), 2 × 79 (8.37), 6 × 92 (6.66), 4 × 106 (6.51), 2 × 112 (4.06), 6 × 113 (3.59), 4 × 146 (1.95), 6 × 147 (2.32), 2 × 177 (1.87), 6 × 187 (2.09), 6 × 198 (1.78), 6 × 241 (2.09), 2 × 247 (1.50), 6 × 260 (1.18), 6 × 262 (1.42), 4 × 277 (1.04), 2 × 278 (1.56), 6 × 279 (1.00), 4 × 308 (1.26), 6 × 308 (1.30), 6 × 327 (1.12), 4 × 355 (0.90), 6 × 364 (1.16), 2 × 387 (0.61), 6 × 390 (0.96), 6 × 413 (0.89), 4 × 421 (0.96), 6 × 428 (0.86), 2 × 446 (1.09), 6 × 453 (1.21), 6 × 464 (1.11), 6 × 487 (0.92), 2 × 512 (0.87), 4 × 517 (1.10), 6 × 523 (0.83), 6 × 533 (0.76), 4 × 594 (0.88), 6 × 602 (0.81), 6 × 604 (0.91), 2 × 614 (1.06), 6 × 642 (0.71), 4 × 850 (1.05), 6 × 862 (0.87), 4 × 879 (0.97), 6 × 883 (0.92), 6 × 886 (0.88), 6 × 901 (0.90), 2 × 925 (0.98), 6 × 958 (0.88), 2 × 980 (0.84), 6 × 1017 (0.80).", "In DFT the crystal is stable at the wavevectors that were calculated, near the volume that zero-point motion gives it, and hasn't been tested elsewhere. It is stable throughout the zone in the learned potential PET-OMat, on a structure that the potential relaxed and DFT didn't. Left out are defects, melting and other changes of phase, and any anharmonicity beyond the modes' shift with strain. The spins keep their order at 0 K, so what its loss does to the volume, which makes Invar and other magnets shrink, is left out too."], "on_the_method": {"caveats": ["The wavevectors were chosen by the learned potential PET-OMat, which gives 13.2 × 10⁻⁶/K for the mean coefficient, on a structure that the potential relaxed and DFT didn't. In our tests on smaller cells such a set typically missed a denser one's mean coefficient by 1%, and one time in ten by 4%.", "For the middle third (412 cm⁻¹, 71% on O) those are 1.04 and 2.0, and for the highest (784 cm⁻¹, 70% on O) 0.86 and 0.8. In our test, a finer set of wavevectors typically moved such a parameter by under 0.1, but by up to 0.4, and a frequency by up to 6%."]}}, "run_times": {"this_calculation": ["The learned potential PET-OMat, relaxation, and quasi-harmonic phonons in supercells (80-atom unit cell): 5.2 min on 16 vCPUs (AMD EPYC).", "r²SCAN+U single point, 24 runs (spin-polarised): from 33 s (80 atoms, 32 k-points) to 8.3 min (160 atoms, 8 k-points) on 16 vCPUs, summing to 63 min.", "Together these used 18 vCPU-hours."]}}